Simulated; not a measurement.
{"material": "amorphous Zr₆₅Nb₁₉Ta₁₆", "family": "amorphous metals", "design": {"base": "Zr", "second": "Nb", "second_percent": 19, "third": "Ta", "third_percent": 16, "fourth": null, "fourth_percent": 0}, "nominal_atomic_percent": {"Nb": 19.0, "Ta": 16.0, "Zr": 65.0}, "method": "One cell of this glass, which learned potentials quenched from the melt and DFT then relaxed. One cell's values scatter about the glass's. So fast a quench leaves more disorder than a real glass has, and the composition may really crystallise or unmix. VASP then calculated the cells in r²SCAN at one k-point, without spin. A cell counts as relaxed if no force is over 0.15 eV/Å. For the moduli, our DFT code relaxed the atoms of this cell further, to a tolerance of 0.01 eV/Å, in r²SCAN at one k-point, at VASP's volume and with spin treated as in VASP. Atoms moved by up to 0.52 Å, so the moduli are of a slightly different structure from the other values'. Our DFT code then relaxed the atoms again under each of six strains, at ±1%. A cell gives no moduli if an atom then moves by over 0.15 Å. One k-point is coarse for a metal, so a finer mesh could move the moduli either way. The moduli are Voigt's averages, an upper bound. Neighbours are counted within the mean of their solid-angle shells, and their means are over the atoms. The mean bond length averages each kind of bond's median. The formation energy is from the elements' crystals and molecules, whose runs had their own cutoff and k-meshes, with no correction.", "check_against_measurements": {"summary": "Against measurements on amorphous metals, this method's mean error, and its root-mean-square error in a change, were: density 3% high and 9% (31 cases); Young's modulus 9% low and 17% (58 cases, and 2 with no value). Over amorphous materials of all sorts, they were 1% high and 2% for 50 bond lengths, and 1% high and 13% for 53 coordination numbers. No formation energy or thermal conductivity was compared. Magnetisations were compared almost only for alloys rich in Fe, Co and Ni. The spins start parallel, so a dilute alloy can keep a moment here and really be no ferromagnet, as Co₄₅Y₅₅ did, with 0.12 T. Moduli for which DFT relaxed the atoms under strain, as here, weren't compared with measurements. In those that were, a learned potential proposed how the atoms shift, which relaxes them less fully, and so gives stiffer values. So this record's method is probably further below measured moduli, on average, than that comparison shows.", "properties": {"density": {"bar": "missed, with an error in a change of 9%, against a bar of 5.5% and 80% for predicting no change", "least_change_taken_as_resolved": "10%"}, "Young's modulus": {"bar": "unchecked", "least_change_taken_as_resolved": "22%"}}}, "atoms_in_the_cell": {"Nb": 18, "Ta": 16, "Zr": 63}, "density_g_per_cm3": 8.193, "youngs_modulus_gpa": 54.241, "mean_coordination": 12.515, "mean_bond_length_angstrom": 3.151, "formation_energy_ev_per_atom": 0.169, "bulk_modulus_gpa": 108.126, "shear_modulus_gpa": 19.147, "failures": [], "structure_from_the_learned_potential": {"cubic_cell_side_angstrom": 12.809, "positions_angstrom": {"Nb": [[0.532, 11.139, 1.348], [11.29, 12.438, 2.111], [10.183, 12.435, 9.302], [4.456, 8.986, 12.716], [4.717, 7.362, 8.379], [6.42, 3.105, 3.066], [12.78, 5.872, 7.587], [8.78, 11.986, 1.034], [7.216, 11.772, 9.374], [3.135, 1.172, 9.407], [5.813, 5.952, 6.602], [4.202, 10.223, 7.497], [6.638, 3.837, 11.12], [5.752, 1.289, 10.37], [8.975, 10.898, 11.351], [9.557, 8.233, 11.261], [3.268, 8.633, 10.324], [9.569, 2.687, 5.369]], "Ta": [[4.434, 11.411, 9.95], [9.58, 9.511, 5.696], [11.796, 2.144, 3.545], [3.694, 3.494, 11.057], [2.161, 9.524, 3.13], [1.683, 10.089, 5.833], [0.215, 0.179, 9.27], [2.076, 7.914, 7.547], [12.024, 8.457, 7.051], [8.965, 9.924, 3.046], [11.06, 4.602, 2.368], [5.207, 3.843, 8.762], [11.12, 2.084, 9.921], [7.714, 6.473, 11.905], [10.568, 6.631, 9.224], [10.444, 4.066, 7.944]], "Zr": [[5.542, 0.254, 7.534], [11.52, 1.417, 6.832], [5.287, 9.383, 2.666], [10.851, 9.596, 0.739], [11.15, 2.549, 0.308], [7.485, 9.152, 0.56], [0.086, 7.232, 2.02], [3.207, 6.973, 2.182], [12.01, 9.886, 3.908], [3.983, 4.027, 1.116], [6.067, 11.682, 12.309], [7.391, 7.679, 4.336], [3.925, 1.672, 3.181], [11.804, 10.134, 10.401], [1.08, 2.955, 8.157], [6.861, 1.101, 5.018], [6.189, 6.262, 1.602], [6.415, 12.316, 2.557], [1.438, 2.32, 5.156], [8.224, 2.125, 8.675], [1.042, 2.061, 11.322], [10.661, 7.28, 4.154], [4.189, 2.649, 6.273], [3.426, 11.601, 1.55], [6.877, 8.903, 7.303], [8.387, 4.158, 0.822], [1.929, 11.739, 11.539], [0.857, 12.379, 4.089], [7.202, 3.809, 6.411], [0.36, 7.608, 10.004], [1.551, 4.51, 3.305], [0.764, 4.182, 0.676], [8.983, 1.831, 2.468], [9.374, 6.494, 6.604], [9.872, 12.433, 4.405], [7.532, 6.018, 9.037], [11.549, 12.599, 12.009], [4.963, 6.232, 11.317], [8.772, 12.33, 6.947], [9.234, 7.029, 1.61], [8.596, 1.184, 11.604], [2.155, 6.236, 12.179], [9.553, 4.313, 10.844], [1.405, 9.019, 12.731], [4.191, 8.26, 5.302], [6.24, 1.883, 0.62], [11.875, 11.279, 6.945], [6.481, 9.004, 10.389], [3.666, 1.078, 12.52], [4.027, 11.67, 4.704], [11.932, 4.5, 5.28], [1.143, 1.32, 1.64], [1.562, 10.466, 8.83], [11.441, 6.362, 12.427], [8.496, 4.942, 3.85], [2.598, 5.469, 9.252], [9.465, 9.46, 8.574], [2.757, 5.294, 6.301], [12.597, 4.651, 10.37], [4.751, 5.051, 4.077], [6.851, 10.763, 5.135], [2.276, 0.01, 6.964], [1.086, 7.309, 4.814]]}}, "structure_relaxed_by_dft": {"cubic_cell_side_angstrom": 12.786, "positions_angstrom": {"Nb": [[0.539, 11.174, 1.174], [11.328, 12.307, 2.164], [10.247, 12.387, 9.216], [4.426, 9.008, 12.744], [4.618, 7.465, 8.387], [6.487, 3.047, 3.001], [12.694, 5.854, 7.538], [8.81, 11.974, 0.981], [7.221, 11.798, 9.323], [3.164, 1.389, 9.346], [5.709, 5.909, 6.685], [4.174, 10.256, 7.469], [6.522, 3.958, 11.212], [5.688, 1.341, 10.248], [8.934, 10.86, 11.361], [9.512, 8.26, 11.261], [3.186, 8.64, 10.336], [9.571, 2.692, 5.265]], "Ta": [[4.39, 11.518, 9.859], [9.594, 9.414, 5.671], [11.851, 2.099, 3.476], [3.658, 3.572, 11.115], [2.176, 9.474, 3.094], [1.699, 10.052, 5.753], [0.28, 0.294, 9.21], [2.008, 7.88, 7.491], [11.937, 8.401, 7.036], [8.999, 9.912, 3.024], [10.978, 4.536, 2.419], [5.188, 3.902, 8.806], [11.004, 2.052, 9.884], [7.745, 6.461, 11.911], [10.457, 6.588, 9.303], [10.448, 4.051, 7.87]], "Zr": [[5.613, 0.217, 7.415], [11.451, 1.428, 6.807], [5.23, 9.344, 2.674], [10.836, 9.567, 0.715], [11.194, 2.642, 0.242], [7.423, 9.165, 0.59], [0.097, 7.022, 2.015], [3.114, 6.868, 2.254], [12.002, 9.728, 3.77], [4.107, 4.075, 1.166], [6.057, 11.676, 12.258], [7.367, 7.656, 4.442], [4.014, 1.679, 3.212], [11.832, 10.111, 10.433], [0.994, 3.053, 8.068], [6.992, 1.175, 5.066], [6.149, 6.366, 1.624], [6.531, 12.346, 2.594], [1.442, 2.02, 5.185], [8.2, 2.03, 8.511], [1.024, 2.051, 11.372], [10.691, 7.084, 4.304], [4.174, 2.704, 6.325], [3.464, 11.612, 1.544], [6.862, 9.041, 7.334], [8.344, 4.252, 0.86], [1.925, 11.727, 11.463], [0.904, 12.234, 4.05], [7.197, 3.854, 6.471], [0.282, 7.544, 9.982], [1.656, 4.292, 3.476], [0.862, 4.152, 0.839], [9.122, 1.881, 2.376], [9.332, 6.451, 6.665], [9.734, 12.418, 4.323], [7.412, 6.204, 9.041], [11.499, 12.623, 12.001], [4.918, 6.362, 11.338], [8.844, 12.179, 6.925], [9.255, 7.111, 1.718], [8.526, 1.139, 11.512], [2.061, 6.193, 12.145], [9.349, 4.169, 10.657], [1.414, 8.987, 12.741], [4.169, 8.269, 5.297], [6.287, 1.874, 0.62], [11.952, 11.304, 6.784], [6.437, 9.081, 10.385], [3.678, 1.118, 12.498], [4.026, 11.693, 4.674], [11.939, 4.404, 5.246], [1.242, 1.265, 1.673], [1.467, 10.425, 8.719], [11.291, 6.234, 12.433], [8.333, 4.949, 3.847], [2.562, 5.468, 9.241], [9.512, 9.423, 8.565], [2.733, 5.298, 6.283], [12.498, 4.585, 10.415], [4.899, 5.093, 4.119], [6.868, 10.697, 5.047], [2.392, 12.702, 7.037], [1.086, 7.249, 4.754]]}}, "run_times": ["tight r²SCAN relaxation in our DFT code, 5 runs (97 to 103 atoms): 36 to 226 s each on 16 vCPUs (AMD EPYC).", "r²SCAN relaxations in our DFT code at a strain of each sign, 26 runs (97 to 103 atoms): 62 to 162 s each on 16 vCPUs (AMD EPYC, Intel Xeon)."]}